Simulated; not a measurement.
{"formula": "NbVAu", "space_group": "Cm", "property": "Bader charges", "method": {"name": "r²SCAN, with Bader's analysis of the density", "program": "our DFT code", "known_error": "In our tests on over 100 crystals, our DFT code's and VASP's mean charges of an element differed by 0.01 e in the median, and by about 0.3 e at most, in perchlorates, where our DFT code's match a calculation with all the electrons."}, "notes": ["Sites are numbered by element in the order of the structure's list, and are given only where an element's atoms differ by 0.05 e or more.", "A Bader charge is not an oxidation state: in a salt it's usually smaller, and in an alloy it also counts how the atoms share the space.", "Our own script averages the atoms' charges, and gives any maximum of the density on a bond between two like atoms of a non-metal or metalloid to those atoms.", "Electrons between the atoms, as in an electride, count as an atom's unless the density has a maximum there.", "The values leave out spin–orbit coupling.", "The remaining notes are on the crystal's structure and ground state.", "r²SCAN can give a metal moments that are too large, or that the real one lacks, and can choose the wrong order.", "r²SCAN's large moments on V made several metals' volumes over 5% too large in our tests."], "structure": {"cell": {"a": 9.203, "b": 4.102, "c": 5.69, "beta": 114.52}, "sites": [["Nb", "2a", 0, 0, 0], ["Nb", "2a", 0.312, 0, 0.6405], ["V", "2a", 0.3173, 0, 0.1565], ["V", "2a", 0.636, 0, 0.3132], ["Au", "2a", 0.6582, 0, 0.8239], ["Au", "2a", 0.9736, 0, 0.4798]], "relaxed_in": "r²SCAN", "starting_structure": "a calculated one from the Alexandria database"}, "values": {"mean_charges_e": {"Nb": 0.69, "V": 0.68, "Au": -1.38}, "charges_of_unlike_sites_e": {"Nb1": 0.6, "Nb2": 0.79}, "mean_basin_volumes_Å3": {"Nb": 15.6, "V": 12.0, "Au": 21.3}}, "ground_state": {"method": "r²SCAN", "program": "our DFT code", "energy_above_hull_meV_per_atom": 72, "magnetic_order": "antiferromagnetic"}, "run_times": {"this_property": ["Our DFT code, r²SCAN single point with Bader charges (12 atoms, 540 k-points, spin-polarised): 4.6 min on 16 vCPUs (Intel Xeon)."]}}